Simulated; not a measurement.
{"formula": "Y2MnIr4Ga3", "space_group": "P-4m2", "property": "Mössbauer parameters", "of": {"nucleus": "193Ir"}, "method": {"name": "r²SCAN", "program": "dft", "known_error": "These runs use the DFT code's usual PAW data, as the ground state did."}, "notes": ["The hyperfine field rests on the calculated magnetic order, leaves out its orbital and dipolar parts, which can be as large, and isn't given as a value. It has hardly been tested at this nucleus, and may be several times off.", "Spin–orbit coupling is left out, which can move the gradients at and beside Ir. In our tests it moved some heavy elements' by next to nothing, and Bi's in Bi₂Se₃ by over half.", "The gradients are those of the magnetic state, whose order, uneven filling of the orbitals or slight distortion can give a site a gradient or an asymmetry that the structure's symmetry forbids.", "The remaining notes are on the crystal's structure and ground state.", "r²SCAN can give a metal moments that are too large, or that the real one lacks, and can choose the wrong order."], "values": {"sites": {"Ir1": {"isomer_shift_mm_per_s": -0.09, "quadrupole_splitting_mm_per_s": 4.63, "Vzz_1e21_V_per_m2": 30.0, "asymmetry": 0, "Vzz_axis": "along c", "contact_hyperfine_field_T": null}, "Ir2": {"isomer_shift_mm_per_s": -0.09, "quadrupole_splitting_mm_per_s": 4.42, "Vzz_1e21_V_per_m2": 28.7, "asymmetry": 0, "Vzz_axis": "along c", "contact_hyperfine_field_T": null}, "Ir3": {"isomer_shift_mm_per_s": 1.33, "quadrupole_splitting_mm_per_s": -1.76, "Vzz_1e21_V_per_m2": -11.2, "asymmetry": 0.37, "Vzz_axis": "along c (towards a neighbouring Ga)", "contact_hyperfine_field_T": null}}, "mean_isomer_shift_mm_per_s": 0.62}, "structure": {"cell": {"a": 4.199, "c": 10.168}, "sites": [["Y", "2g", 0, 0.5, 0.2657], ["Mn", "1a", 0, 0, 0], ["Ir", "1c", 0.5, 0.5, 0.5], ["Ir", "1d", 0, 0, 0.5], ["Ir", "2g", 0, 0.5, 0.8665], ["Ga", "1b", 0.5, 0.5, 0], ["Ga", "2g", 0, 0.5, 0.6274]], "relaxed_in": "r²SCAN", "starting_structure": "a calculated one from the Alexandria database"}, "ground_state": {"method": "r²SCAN", "program": "dft", "energy_above_hull_meV_per_atom": 26, "magnetic_order": "antiferromagnetic"}, "notes_on_the_results": {"notes": ["The parameters are for atoms at rest. Velocities are for the γ ray of 73 keV. The splitting has the sign of eQVzz, for the ground level's tabulated quadrupole moment Q of +751 mb (Stone, IAEA, INDC(NDS)-0833, 2021). A site's number counts its element's sites in the structure's order.", "At Ir1 the calculation gives a contact hyperfine field of zero.", "At Ir2 the calculation gives a contact hyperfine field of size 36.8 T.", "At Ir3 the calculation gives a contact hyperfine field of zero.", "By Löwdin's projections in the DFT code, Ir1's d orbitals hold 8.12 electrons, and dxy + dx²−y² − (dxz + dyz)/2 − dz² is −0.13, with z along the axis of Vzz; Ir2's d orbitals hold 8.12 electrons, and dxy + dx²−y² − (dxz + dyz)/2 − dz² is −0.13, with z along the axis of Vzz; Ir3's d orbitals hold 8.25 electrons, and dxy + dx²−y² − (dxz + dyz)/2 − dz² is +0.07, with z along the axis of Vzz. These counts move charge from anions to cations, so they compare only between sites with like neighbours, and to about 0.03 electron. A positive imbalance makes Vzz more positive, but uneven p orbitals, which aren't counted, often outweigh it.", "The isomer shift is against Ir metal, from the density at the nucleus by a straight line that is fitted to the measured shifts of 7 sites. So few sites make the known error itself unsure, and five of them are complex ions, which we calculated in salts of our own choice."]}, "run_times": {"this_property": ["r²SCAN single point with electric field gradients (20 atoms, 512 k-points, spin-polarised): 1.9 min on 16 vCPUs (Intel Xeon).", "r²SCAN single point with electric field gradients on a coarser k-mesh as a check (20 atoms, 294 k-points, spin-polarised): 7.6 min on 4 vCPUs (Intel Xeon).", "r²SCAN single point (20 atoms, 288 k-points, spin-polarised): 93 s on 16 vCPUs (Intel Xeon).", "Together these used 86 vCPU-minutes."]}}